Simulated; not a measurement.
{"formula": "NiCm6Si2S14", "space_group": "P3", "property": "electric field gradients and quadrupole couplings", "method": {"name": "r²SCAN", "program": "our DFT code", "known_error": "In our tests on 74 crystals, none a known magnet or with a U, 83 quadrupole couplings lay typically 10% from the measured ones, but small ones can be far off, and in four salts with nearly degenerate d orbitals Fe's Mössbauer splittings were mostly 1.6 to 3 times too large."}, "notes": ["The gradients are for atoms at rest. Vzz is the tensor's principal value of largest size. A coupling is the size of eQVzz/h, for the isotope's tabulated quadrupole moment Q (Stone, IAEA, INDC(NDS)-0833, 2021). A site's number counts its element's sites in the structure's order.", "Spin–orbit coupling is left out, which can move the gradients at and beside Cm. In our tests it moved some heavy elements' by next to nothing, and Bi's in Bi₂Se₃ by over half.", "The gradient at Ni is less sure than the known error says. In our repeats of gradients over 0.3 × 10²¹ V/m² that passed our other checks, our DFT code's and VASP's sizes differed by over a quarter at 17 of 48 sites of Ni and 12 of 44 of Ir, against 4% of all others.", "The gradients are those of the magnetic state, whose order, uneven filling of the orbitals or slight distortion can give a site a gradient or an asymmetry that the structure's symmetry forbids. Where it makes a site's atoms differ, the largest is given. An NQR line leaves out the hyperfine field of that order, which would split it.", "The remaining notes are on the crystal's structure and ground state.", "Nearly all the compounds of Cm from which the hull is built are copies of like elements' compounds, so a missing competing phase is likelier than usual.", "r²SCAN can choose the wrong magnetic order, or give one to a crystal that really has none."], "caution": "Some of these results are doubtful; see the notes after them.", "structure": {"cell": {"a": 10.019, "c": 5.701}, "sites": [["Ni", "1a", 0, 0, 0.0004], ["Cm", "3d", 0.1269, 0.3554, 0.727], ["Cm", "3d", 0.3563, 0.2306, 0.2276], ["Si", "1b", "1/3", "2/3", 0.138], ["Si", "1c", "2/3", "1/3", 0.6441], ["S", "1b", "1/3", "2/3", 0.5053], ["S", "1c", "2/3", "1/3", 0.0111], ["S", "3d", 0.0846, 0.242, 0.2336], ["S", "3d", 0.1092, 0.5853, 0.9947], ["S", "3d", 0.2408, 0.1537, 0.7636], ["S", "3d", 0.5222, 0.1094, 0.5002]], "relaxed_in": "r²SCAN", "starting_structure": "a guess, made by putting other elements into another crystal's structure, with its cell estimated from like compounds, by learned potentials and a fit to DFT's volumes"}, "values": {"sites": {"Ni": {"Vzz_1e21_V_per_m2": 0.72, "asymmetry": 0.0, "isotope": "61Ni", "quadrupole_coupling_size_MHz": 2.83, "highest_NQR_line_MHz": 1.41}, "Cm1": {"Vzz_1e21_V_per_m2": null}, "Cm2": {"Vzz_1e21_V_per_m2": null}, "Si1": {"Vzz_1e21_V_per_m2": -0.88, "asymmetry": 0.0}, "Si2": {"Vzz_1e21_V_per_m2": -1.04, "asymmetry": 0.0}, "S1": {"Vzz_1e21_V_per_m2": 8.88, "asymmetry": 0.0, "Vzz_axis": "along c (towards a neighbouring Si)", "isotope": "33S", "quadrupole_coupling_size_MHz": 14.9, "highest_NQR_line_MHz": 7.45}, "S2": {"Vzz_1e21_V_per_m2": 9.12, "asymmetry": 0.0, "Vzz_axis": "along c (towards a neighbouring Si)", "isotope": "33S", "quadrupole_coupling_size_MHz": 15.3, "highest_NQR_line_MHz": 7.66}, "S3": {"Vzz_1e21_V_per_m2": 4.79, "asymmetry": 0.38, "Vzz_axis": "at 13° to its shortest bond (to Ni)", "isotope": "33S", "quadrupole_coupling_size_MHz": 8.03, "highest_NQR_line_MHz": 4.11}, "S4": {"Vzz_1e21_V_per_m2": 9.83, "asymmetry": 0.14, "Vzz_axis": "towards a neighbouring Si", "isotope": "33S", "quadrupole_coupling_size_MHz": 16.5, "highest_NQR_line_MHz": 8.28}, "S5": {"Vzz_1e21_V_per_m2": 4.47, "asymmetry": 0.44, "Vzz_axis": "towards a neighbouring Ni", "isotope": "33S", "quadrupole_coupling_size_MHz": 7.49, "highest_NQR_line_MHz": 3.87}, "S6": {"Vzz_1e21_V_per_m2": 9.75, "asymmetry": 0.19, "Vzz_axis": "towards a neighbouring Si", "isotope": "33S", "quadrupole_coupling_size_MHz": 16.4, "highest_NQR_line_MHz": 8.23}}}, "ground_state": {"method": "r²SCAN", "program": "our DFT code", "energy_above_hull_meV_per_atom": 0, "magnetic_order": "antiferromagnetic"}, "notes_on_the_results": {"notes": ["In 10²¹ V/m², Vzz comes out as −22.1 (asymmetry 0.99) at Cm1 and −26.8 (asymmetry 0.86) at Cm2. That isn't given as a value, since the f shell may be partly filled, and this calculation can't be relied on for which of its orbitals are filled.", "By Löwdin's projections, S2's p orbital along the axis of Vzz holds 1.36 electrons, and the two across it 1.67 each on average; S4's p orbital along the axis of Vzz holds 1.36 electrons, and the two across it 1.64 each on average; S6's p orbital along the axis of Vzz holds 1.37 electrons, and the two across it 1.64 each on average. These counts move charge from anions to cations, so they compare only between sites with like neighbours, and to about 0.03 electron. In our tests such counts followed large changes of a gradient, but not always those of about 10%.", "Where the asymmetry is near 1, Vzz's sign and axis say little.", "The remaining notes are on the crystal's structure and ground state.", "Without a U, the gap in r²SCAN of a compound with moments on an open d shell can be several times too narrow."]}, "run_times": {"this_property": ["Our DFT code, r²SCAN single point with electric field gradients (46 atoms, 4×4×4 k-mesh, spin-polarised): 2.0 min on 16 vCPUs (Intel Xeon).", "Our DFT code, r²SCAN single point (46 atoms, 4×4×4 k-mesh, spin-polarised): 3.5 min on 16 vCPUs (Intel Xeon).", "Together these used 88 vCPU-minutes."]}}